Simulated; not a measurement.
{"formula": "Cs3Y2ScS6", "space_group": "C2/m", "property": "refractive index and optical absorption", "method": {"name": "r²SCAN+rVV10 by independent particles, moved to HSE06's gap, without excitons, local fields, phonons or spin–orbit coupling", "program": "dft", "known_error": "In our tests on 54 crystals with direct gaps over 1.2 eV, it missed the refractive index measured below the gap by 3% on average, while Abbe numbers were about a quarter too high, and absorption near the edge was often only half the measured."}, "notes": ["The onsets share the error of HSE06's gap. In our tests on 150 semiconductors to which it gave 1 to 4 eV, HSE06 missed the measured gap by 0.3 eV on average, and was up to about 1 eV too narrow in ionic ones.", "Coordinates of k are in the reciprocal axes of the conventional cell.", "The remaining notes are on the crystal's structure and ground state.", "The gap in r²SCAN+rVV10 is typically 20 to 30% too narrow, by our tests."], "values": {"refractive_index_at_long_wavelengths": 2.21, "electronic_permittivity": 4.87, "refractive_index_at_589_nm": 2.32, "refractive_index_at_589_nm_by_polarisation": {"perpendicular to the ab plane": 2.27, "along a": 2.34, "along b": 2.34}, "birefringence_at_long_wavelengths": 0.057, "birefringence_at_589_nm": 0.075, "abbe_number": 14, "onset_of_direct_absorption_at_1_per_μm_eV": 3.58, "onset_above_band_gap_eV": 0.67, "onset_of_direct_absorption_at_10_per_μm_eV": 3.72, "direct_absorption_at_589_nm_per_μm": 0, "efficiency_of_an_ideal_solar_cell_0.5_μm_thick_by_direct_absorption_percent": 0.8}, "structure": {"cell": {"a": 6.918, "b": 11.979, "c": 8.319, "beta": 106.1}, "sites": [["Cs", "2a", 0, 0, 0], ["Cs", "4g", 0, 0.3311, 0], ["Y", "4h", 0, 0.1665, 0.5], ["Sc", "2d", 0, 0.5, 0.5], ["S", "4i", 0.2394, 0, 0.681], ["S", "8j", 0.2204, 0.3396, 0.6797]], "relaxed_in": "r²SCAN+rVV10", "starting_structure": "a calculated one from the Alexandria database"}, "ground_state": {"method": "r²SCAN+rVV10", "program": "dft", "energy_above_hull_meV_per_atom": 10, "magnetic_order": "none"}, "notes_on_the_results": {"notes": ["Every transition is moved up by 0.66 eV, which makes the least direct gap 3.27 eV, as in HSE06. The band gap in HSE06 is 2.90 eV, and without phonons nothing is absorbed between the two.", "The transition across r²SCAN+rVV10's least direct gap, at a point near k = (0.5, 0.32, −0.48), is forbidden or nearly so: its Kane energy 2|p|²/m is under 0.01 eV. The first transition at that point whose mean Kane energy is 1 eV or more lies 0.37 eV higher.", "Direct absorption that is under 1 per μm, but can still matter in a thick piece, begins at the least direct gap of 3.27 eV.", "The polarisations' onsets lie close together: their spread, from where one reaches 1 per μm to where all do, is 0.03 eV.", "Up to 10 eV, the mean ε₂, smoothed by 0.1 eV, has peaks of 5.8 at 4.2 eV and 7.4 at 7.6 eV.", "Sunlight (AM1.5G) offers 2.4 mA/cm² above the band gap of 2.90 eV, of which a film 500 nm thick on a mirror, with no reflection at its front, absorbs 0.4 by direct transitions. With only the radiative loss of a perfect absorber with that gap, a film's efficiency would be 0.8%. With so indirect a gap a real film also absorbs with a phonon's help, as silicon does, and could be far more efficient."]}, "run_times": {"this_property": ["HSE06 single point with band energies (12 atoms, 30 k-points, bands at 5 k-points): 18 s on 16 vCPUs (Intel Xeon).", "r²SCAN+rVV10 single point with independent-particle optics (12 atoms, 48 k-points, 123 bands, k·p interpolation between the k-points): 81 s on 4 vCPUs (Intel Xeon).", "r²SCAN+rVV10 single point with independent-particle optics (12 atoms, 48 k-points, 1 k-point for the optics, 41 empty bands): 34 s on 4 vCPUs (Intel Xeon).", "Together these used 12 vCPU-minutes."]}}